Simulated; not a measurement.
{"formula": "Rh4PtGa", "space_group": "Cmmm", "property": "optical response and colour of a metal", "method": {"name": "r²SCAN", "program": "dft", "known_error": "In our tests on 21 metals, its reflectance near 633 nm missed the measured one by 4 percentage points in the median, but by 19 to 28 in copper, TiN and AuAl₂, and in an earlier test by 38 in VN."}, "notes": ["The spectrum is that of independent particles, without local fields or spin–orbit coupling. The free electrons' damping isn't calculated, but taken as 0.1 eV. The transitions between bands are smeared by 0.1 eV, and their lifetimes, which would smooth peaks and dips, are left out.", "A reflectance is a flat surface's at normal incidence, and the colour is that of its mirror reflection in daylight. They and ε are means over polarisations. The film is free-standing and has that mean ε, and the sunlight is AM1.5G. The sphere is far smaller than the wavelength, and a value for a range is a mean over photon energy.", "The lowest plasmon is taken as the first energy at which ε₁ rises through zero with an ε₂ under 2, or under 5 if that zero is sharp. The strongest peak of energy loss can lie far higher. Over 8 eV ε₁ often grazes zero, so the plasmon can be many eV wide, and another zero could have counted. Its energy hasn't been tested against measurement."], "structure": {"cell": {"a": 3.822, "b": 11.427, "c": 3.854}, "sites": [["Rh", "4i", 0, 0.3294, 0], ["Rh", "4j", 0, 0.1666, 0.5], ["Pt", "2a", 0, 0, 0], ["Ga", "2c", 0.5, 0, 0.5]], "relaxed_in": "r²SCAN", "starting_structure": "a calculated one from the Alexandria database"}, "values": {"unscreened_plasma_energy_of_free_electrons_eV": 4.92, "least_unscreened_plasma_energy_over_polarisations_eV": 3.88, "polarisation_of_plasmon_and_onset": "along c", "lowest_plasmon_eV": 21.87, "interband_onset_eV": null, "reflectance_percent": {"450 nm": 66, "550 nm": 72, "633 nm": 74, "650 nm": 75}, "permittivity_at_633_nm": {"ε1": -20, "ε2": 29}, "interband_ε2": {"0.5 eV": 124, "0.75 eV": 107, "1 eV": 74, "1.25 eV": 65, "1.5 eV": 52, "2 eV": 28, "3 eV": 15, "5 eV": 6.1}, "plasmonic_quality_−ε1/ε2_at_633_nm": 0.69, "colour_CIELAB": {"L*": 88, "a*": 0, "b*": 4, "C*": 4}, "sunlight_absorbed_by_an_opaque_piece_percent": 26, "daylight_through_a_10_nm_film_percent": 14, "width_of_hyperbolic_range_eV": 0.0, "absorption_of_a_small_sphere_in_water_um2_per_um3": {"400 to 700 nm": 11, "700 to 1350 nm": 2.2}, "mean_interband_ε2_from_800_to_2500_nm": 82}, "ground_state": {"method": "r²SCAN", "program": "dft", "energy_above_hull_meV_per_atom": 41, "magnetic_order": "none"}, "notes_on_the_results": {"notes": ["The free electrons' plasma energy is 4.92 eV (5.3 along a, 3.9 along b and 5.4 along c). The plasmon is given for light polarised along c, where the crystal conducts best. That polarisation's ε₁ first rises through zero at 11.19 eV, but with an ε₂ of 2.4 that is too damped to count as a plasmon. With such a loss a zero counts only if its width is under a fifth of its energy, and this one's width is 6.31 eV. The lowest zero that is sharp, or has little loss, is the plasmon at 21.87 eV.", "For light polarised along c, the ε₂ of the transitions between bands is already over 1 at 0.3 eV, the lowest energy that is looked at, so no onset is given. A clear window, in which it stays under 1 just above the plasmon, is looked for only where the plasmon lies under 5 eV.", "At 633 nm, depending on the polarisation, it reflects 76% along a, 72% along b and 74% along c, a contrast of 5 points by the unrounded values.", "The absorption of a small sphere of it in water has no strong, clear peak between 0.5 and 5 eV, but rises to 86 μm² per μm³ by 5 eV. The sphere's plasmon needs ε₁ near −3.5 and a small ε₂.", "From 0.55 eV to 0.82 eV, ε₁ is negative for one polarisation and positive for another. But to count as hyperbolic it has to be larger in size than ε₂ in both, and no such range is 0.05 eV wide. Within that stretch it comes nearest at 0.67 eV, where ε is −52 + 126i along a, 12 + 116i along b and −58 + 119i along c."]}, "run_times": {"this_property": ["r²SCAN single point with independent-particle optics (6 atoms, 672 k-points, 336-point k-mesh for the optics, 104 bands, k·p interpolation between the k-points): 77 s on 4 vCPUs (AMD EPYC)."]}}